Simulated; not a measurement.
{"formula": "Ca2FePt3Si4", "space_group": "P-4m2", "property": "orbital make-up of the electronic states", "method": {"name": "r²SCAN, with Löwdin's projections of the states", "program": "our DFT code", "known_error": "In our tests on 61 crystals, our DFT code and VASP agreed within 0.05 eV on a centre and 1 point on a share nine times in ten, but another choice of orbitals often changes a share by 10 to 60% of itself, and typically moves a centre by 0.1 eV, or by 0.3 for an early metal's d and 0.7 for a metal's p."}, "notes": ["Our DFT code projects the states on free atoms' orbitals, made orthogonal by Löwdin's method, and our own script averages over energy, so counts and shares are approximate.", "A shell's centre is the mean energy of the middle 80% of its filled states, over all its element's atoms, and its marks are the means around their 10% and 90% points. Its count includes its share of the bonds, so a formally empty shell has one too.", "Energies are from the Fermi level, and states are counted down to −12 eV, or −17 for Si 3p. A shell may have gaps between its marks, so its centre is a mean and needn't be a level. Weight in a distant band can pull a mark far out, and the centre too.", "Densities of states are of both spins, and are converged to about 5%, except beside narrow peaks and in dips. Those at the Fermi level are averaged over about 0.1 eV, so beside a steep edge they take in its tail.", "The rest of the states lies in shells that aren't named, such as most elements' outer s, or in no orbital, as between the atoms. Most metals' empty p shells aren't projected on, so their neighbours' counts and shares take in part of that weight.", "The empty d shell of Ca is projected on for the shares, and not for the counts.", "The d shell of Ca is wide enough to take in part of the neighbours' states, so its weight at the Fermi level can be too high.", "These states are calculated without spin–orbit coupling, which would split Pt 5d.", "The remaining notes are on the crystal's structure and ground state.", "r²SCAN puts the magnetic metals Cr, Fe and Co too low in energy beside many of their compounds, so one that has been made can seem unstable, most of all where that element is among its competing phases.", "r²SCAN can give a metal moments that are too large, or that the real one lacks, and can choose the wrong order."], "structure": {"cell": {"a": 4.126, "c": 10.039}, "sites": [["Ca", "2g", 0, 0.5, 0.2493], ["Fe", "1a", 0, 0, 0], ["Pt", "1b", 0.5, 0.5, 0], ["Pt", "2g", 0, 0.5, 0.6274], ["Si", "1c", 0.5, 0.5, 0.5], ["Si", "1d", 0, 0, 0.5], ["Si", "2g", 0, 0.5, 0.8722]], "relaxed_in": "r²SCAN", "starting_structure": "a calculated one from the Alexandria database"}, "values": {"filled_shells": {"Fe 3d": {"electrons_per_atom": 6.8, "centre_eV": -2.41, "lower_mark_eV": -4.3, "upper_mark_eV": -0.5}, "Pt 5d": {"electrons_per_atom": 9.0, "centre_eV": -4.48, "lower_mark_eV": -6.4, "upper_mark_eV": -2.2}, "Si 3p": {"electrons_per_atom": 3.1, "centre_eV": -3.81, "lower_mark_eV": -7.2, "upper_mark_eV": -0.7}}, "states_at_the_fermi_level_per_eV_per_atom": 0.37, "mean_states_per_eV_per_atom_in_ranges_from_the_fermi_level": {"−1.5 to 0 eV": 0.53, "−0.3 to 0 eV": 0.38, "0 to 0.3 eV": 0.39, "0 to 1.5 eV": 0.39}, "shares_at_the_fermi_level_percent": {"Si 3p": 30, "Fe 3d": 30, "Pt 5d": 15, "Ca 3d": 14, "the rest": 12}, "states_at_the_fermi_level_per_eV_per_atom_of_its_element": {"Ca 3d": 0.25, "Fe 3d": 1.09, "Pt 5d": 0.19, "Si 3p": 0.28}}, "ground_state": {"method": "r²SCAN", "program": "our DFT code", "energy_above_hull_meV_per_atom": 19, "magnetic_order": "antiferromagnetic"}, "notes_on_the_results": {"notes": ["Within 1.5 eV of the Fermi level the density of states, per eV and atom and averaged over about 0.1 eV, is highest (0.69) at −0.85 eV. Within 1.5 eV of the Fermi level it is lowest (0.32) at +0.95 eV."]}, "run_times": {"this_property": ["Our DFT code, r²SCAN single point with density of states, 2 runs (20 atoms, 144 k-points, 847-point k-mesh for the density of states, spin-polarised): 2.5 to 2.9 min each on 16 vCPUs (AMD EPYC).", "Of these, the runs added for the analysis of the shells (methods run: r²SCAN) used 46 vCPU-minutes.", "Of these, the runs added for the analysis of the Fermi level (methods run: r²SCAN) used 41 vCPU-minutes.", "A calculation may also rest on runs that weren't added for it."]}}